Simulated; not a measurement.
{"formula": "Bi6GeTe10", "space_group": "R-3m", "property": "point defect", "of": {"defect": "Te vacancy", "site": ["Te", "6c", 0, 0, 0.1809]}, "method": {"name": "r²SCAN+rVV10 supercell at one k-point, searched from several starting structures in PBEsol, corrected for its size, and set against HSE06's band edges", "program": "VASP 6.6.1, with our DFT code for the band edges and the permittivity, and pydefect 0.10.1 for the correction", "known_error": "Seven anion vacancies' levels were 0.6 eV from measured ones on average; formation energies were 0.5 eV off for Schottky and Frenkel pairs, nearly all in halides, and a like calculation of neutral oxygen vacancies was 0.8 eV off."}, "notes": ["The remaining notes are on the crystal's structure and ground state.", "Without spin–orbit coupling, the gap in r²SCAN+rVV10 of a compound of Pb, Bi or Po can be far wider than the real one, as it is in PbTe and Bi₂Te₃.", "With spin–orbit coupling a gap in r²SCAN+rVV10 is usually too narrow, so it needn't be nearer the real one than the gap without."], "caution": "Some of these results are doubtful; see the notes after them.", "values": {"host_band_gap_eV": 0.92, "stable_charges": [2, 0, -2], "further_charges_may_be_stable": true, "transition_levels": [{"charges": "+2/0", "above_valence_band_eV": 0.3, "below_conduction_band_eV": 0.62}, {"charges": "0/-2", "above_valence_band_eV": 0.74, "below_conduction_band_eV": 0.18}], "formation_energy_with_fermi_level_at_valence_band_top_eV": {"+2": 0.85, "+1": 1.26, "0": 1.46, "-1": 2.24, "-2": 2.94}, "formation_energy_with_fermi_level_in_mid_gap_eV": 1.46, "growth_for_these_energies": {"favours_the_defect": "most", "chemical_potentials_from_elements_at_0_K_eV": {"Te": -0.18}, "in_equilibrium_with": ["the phases into which the crystal would decompose, in its place", "elemental Ge", "solid Bi₂Te₃ from the Materials Project", "solid BiGeTe₃ (structure by analogy)"]}, "capture_of_a_carrier": {"charge_before": 2, "captures": "electron", "zero_phonon_line_eV": 0.52, "relaxation_energy_eV": 0.17, "mean_phonon_energy_meV": 11, "huang_rhys_factor": 15.9, "classical_barrier_to_nonradiative_capture_eV": 0.18, "emission_peak_if_radiative_eV": 0.35, "emission_width_at_300_K_eV": 0.22}}, "structure": {"cell": {"a": 4.37, "c": 104.72}, "sites": [["Bi", "6c", 0, 0, 0.2365], ["Bi", "6c", 0, 0, 0.2979], ["Bi", "6c", 0, 0, 0.4693], ["Ge", "3a", 0, 0, 0], ["Te", "6c", 0, 0, 0.0519], ["Te", "6c", 0, 0, 0.1164], ["Te", "6c", 0, 0, 0.1809], ["Te", "6c", 0, 0, 0.349], ["Te", "6c", 0, 0, 0.4137]], "relaxed_in": "r²SCAN+rVV10", "starting_structure": "a guess, made by putting other elements into another crystal's structure, and relaxing or resizing it with learned potentials"}, "ground_state": {"method": "r²SCAN+rVV10", "program": "our DFT code", "energy_above_hull_meV_per_atom": 7, "magnetic_order": "none"}, "notes_on_the_results": {"notes": ["Charges from +2 to −2 were calculated, in a supercell of 68 atoms whose images lie 8.7 Å apart. There, at one mean-value k-point, away from Γ, VASP relaxed 15 defect structures with PBEsol, and then, with r²SCAN+rVV10, the best at each charge that the defect held. A relaxation stops, often at its first step in the second functional, once it is predicted to gain under 4 meV more in the first or 8 meV in the second, and that gain is counted. One that runs out of steps may have up to 50 meV left. The size correction (after Kumagai and Oba) uses a static permittivity taken as 26 to over 200 by axis. In our DFT code's perturbation theory with r²SCAN a polar vibration is too near zero in frequency to fix the permittivity, and that vibration is taken as real and very soft. Of three sites it is on the one that is lowest at a charge of +2, by 0.14 and 0.18 eV in PBEsol. Its other charges were started only there, and on another site its levels may differ. Of the five sites that Te has, only three were calculated.", "Aligned by the mean electrostatic potential, HSE06's valence-band top lies 0.14 eV below r²SCAN+rVV10's, and its conduction-band bottom 0.03 eV above r²SCAN+rVV10's, whose gap is 0.75 eV with the supercell's settings. Spin–orbit coupling is left out, and may narrow that gap by up to about 1 eV. Unless it is said below, a deep level stays put while those edges move, so its depth changes by that edge's shift.", "The level (+2/0) takes more than one electron at once, but there the charge +1 lies 0.10 eV higher, so near that a negative U isn't shown. The level (0/−2) takes more than one electron at once, but there the charge −1 lies 0.04 eV higher, so near that a negative U isn't shown.", "At a charge of +2, its 3 nearest Bi (at first 3.06 Å away) move about 0.1 Å outwards. At a charge of 0, its 3 nearest Bi (at first 3.06 Å away) move by up to 0.3 Å outwards and 0.4 Å inwards. At a charge of −2, its 3 nearest Bi (at first 3.06 Å away) move by 0.1 to 0.5 Å inwards.", "These energies put the crystal 7 meV per atom above its competing phases of other formulas, which is within the functional's error, so it is taken as level with them, which narrows the chemical potentials' range or fixes them.", "At a charge of +2 the defect can capture an electron from the conduction-band bottom, which frees 0.52 eV. The atoms then move, by 8.7 amu^½ Å in mass-weighted distance, and give 0.17 eV to phonons, so the emission peaks at 0.35 eV. By the forces that set off that motion, the phonons' mean energy is 11 meV, and so the Huang–Rhys factor is 16. That makes the band 0.10 eV wide at half its height in the cold, and 0.22 eV at 300 K. The two states' parabolas cross 0.18 eV up, which is the classical barrier to capture without light. Any error in HSE06's gap passes into these energies. This capture is at the level (+2/+1), 0.40 eV above the valence-band top and 0.52 eV below the conduction-band bottom. That isn't among the levels above, since the state at a charge of +1 misses being stable by 0.10 eV where it comes nearest. In that state, with one unpaired electron and 68% of the atoms' spin on two Bi and one Te, its 3 nearest Bi (at first 3.06 Å away) move by up to 0.2 Å outwards and 0.2 Å inwards. Stiff modes rule the phonons' mean energy, so the Huang–Rhys factor is a lower bound. In our tests in GaN, this method's emission peaks were 0.15 to 0.9 eV too low.", "That near the conduction-band bottom, and at so high a charge, (0/−2) may not lie in the gap at all, given the error of the correction for the cell's size. Not every starting structure settled in the search for a distortion that traps an electron at a charge of +2, so a lower state at a charge of +1 may have been missed."]}, "run_times": {"this_property": ["Our DFT code, r²SCAN single point, 2 runs (17 atoms): 13 s (49 k-points) and 19 s (100 k-points) on 4 vCPUs (AMD EPYC).", "Our DFT code, r²SCAN single point with band energies (17 atoms, 49 k-points, bands at 35 k-points): 15 s on 16 vCPUs (AMD EPYC).", "Our DFT code, r²SCAN single point with band energies (17 atoms, 49 k-points, bands at 3 k-points): 13 s on 4 vCPUs (AMD EPYC).", "Our DFT code, HSE06 single point with band energies (17 atoms, 49 k-points, bands at 6 k-points): 4.8 min on 32 vCPUs (Intel Xeon).", "Our DFT code, r²SCAN single point with band energies (17 atoms, 49 k-points, bands at 4 k-points): 23 s on 4 vCPUs (Intel Xeon).", "Our DFT code, r²SCAN DFPT Γ-point phonons, permittivity and Born charges with their ground state (17 atoms, 100 k-points, 675-point k-mesh for the density and further k-points of its own for the field's response): 6.0 min on 32 vCPUs (Intel Xeon).", "Our DFT code, r²SCAN DFPT Γ-point phonons with their ground state (17 atoms, 361 k-points): 5.6 min on 16 vCPUs (AMD EPYC).", "pydefect, finite-size charge corrections, 20 runs: 2 to 8 s each on 4 vCPUs (AMD EPYC), summing to 71 s.", "Its runs, timed or not, include those on the perfect crystal, and any on an element, but not those behind its hull of competing phases."]}}